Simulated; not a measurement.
{"formula": "K2MgHgF6", "space_group": "Fm-3m", "property": "refractive index and optical absorption", "method": {"name": "r²SCAN by independent particles, moved to HSE06's gap, without excitons, local fields, phonons or spin–orbit coupling", "program": "our DFT code", "known_error": "In our tests on 54 crystals with direct gaps over 1.2 eV, it missed the refractive index measured below the gap by 3% on average, while Abbe numbers were about a quarter too high, and absorption near the edge was often only half the measured."}, "notes": ["If p, d or f levels of Hg form a band edge, spin–orbit coupling mixes them, which can brighten a weak or forbidden transition, though not one that parity forbids.", "The onsets rest on HSE06's gap, which is too narrow in such halides, and leave out excitons, which lower a real edge and so take back part of that error. In our tests on five, that gap lay from 1.5 eV under the measured edge of absorption to 0.3 above it.", "The remaining notes are on the crystal's structure and ground state.", "The gap of a halide in r²SCAN is typically 25 to 35% too narrow, by our tests.", "With spin–orbit coupling a gap in r²SCAN is usually too narrow, so it needn't be nearer the real one than the gap without."], "caution": "Some of these results are doubtful; see the notes after them.", "values": {"refractive_index_at_long_wavelengths": 1.48, "electronic_permittivity": 2.19, "refractive_index_at_589_nm": 1.49, "abbe_number": 67, "onset_of_direct_absorption_at_1_per_μm_eV": 6.08, "onset_above_band_gap_eV": 0.93, "onset_of_direct_absorption_at_10_per_μm_eV": 6.66, "direct_absorption_at_589_nm_per_μm": 0, "efficiency_of_an_ideal_solar_cell_0.5_μm_thick_by_direct_absorption_percent": 0.0}, "structure": {"cell": {"a": 8.477}, "sites": [["K", "8c", 0.25, 0.25, 0.25], ["Mg", "4a", 0, 0, 0], ["Hg", "4b", 0.5, 0.5, 0.5], ["F", "24e", 0.2323, 0, 0]], "relaxed_in": "r²SCAN", "starting_structure": "a calculated one from the Alexandria database"}, "ground_state": {"method": "r²SCAN", "program": "our DFT code", "energy_above_hull_meV_per_atom": 29, "magnetic_order": "none"}, "repeats": [{"of": "an absorption spectrum", "report": ["Optical spectrum by independent particles, in VASP with r²SCAN, on the structure that r²SCAN relaxed in our DFT code, without excitons, local fields, phonons or spin–orbit coupling. It takes from our DFT code what the highest bands add to ε₁. VASP's own direct gap at our DFT code's k-point is 3.76 eV, against 3.78 in our DFT code. VASP's spectrum is moved to the first run's gaps in HSE06, which weren't repeated here.", "It gives: Kane energy of the transition across the least direct gap, 0.00 eV; photon energy at which absorption reaches 1 per μm, 6.06 eV; height of the onset of absorption above the band gap, 0.92 eV; absorption coefficient at 589 nm, 0.00 per μm; spread of the onset of absorption between polarisations, 0.00 eV; refractive index at 589 nm, 1.50; birefringence at 589 nm, 0.000; electronic permittivity by independent particles, 2.21; Abbe number, 67.2; long-wave birefringence by independent particles, 0.000; limiting solar efficiency of a film 500 nm thick, 0.0%."]}], "notes_on_the_results": {"notes": ["Every transition is moved up by 1.36 eV, which makes the least direct gap 5.15 eV, as in HSE06. That is also its band gap.", "The transition across r²SCAN's least direct gap, at Γ, is forbidden or nearly so: its Kane energy 2|p|²/m is under 0.01 eV. The first transition at that point whose mean Kane energy is 1 eV or more lies 1.39 eV higher.", "Direct absorption that is under 1 per μm, but can still matter in a thick piece, begins at the least direct gap of 5.15 eV.", "Up to 12 eV, the mean ε₂, smoothed by 0.1 eV, has peaks of 1.2 at 7.4 eV, 1.3 at 8.8 eV, 1.0 at 9.9 eV and 1.3 at 11.3 eV.", "Spin–orbit coupling, which is left out, narrows the least direct gap by 0.12 eV, and may move the onsets by as much."]}, "run_times": {"this_property": ["Our DFT code, HSE06 single point (10 atoms, 4×4×4 k-mesh): 11 s on 16 vCPUs (Intel Xeon).", "Our DFT code, r²SCAN single point with independent-particle optics (10 atoms, 5×5×5 k-mesh, 78 bands, k·p interpolation between the k-points): 32 s on 4 vCPUs (Intel Xeon).", "Our DFT code, r²SCAN single point with independent-particle optics (10 atoms, 5×5×5 k-mesh, 1 k-point for the optics, 19 empty bands): 9 s on 4 vCPUs (Intel Xeon).", "Together these used 5.7 vCPU-minutes."]}}